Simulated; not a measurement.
{"formula": "La(H2PO2)3·H2O", "space_group": "P-1", "property": "infrared spectrum", "method": {"name": "r²SCAN+rVV10, from the harmonic vibrations at Γ and the Born charges, with the response to a field in r²SCAN", "program": "dft", "known_error": "In our tests of r²SCAN on 200 measured infrared and Raman lines of 41 crystals, half of the frequencies were within 1.6% and nine in ten within 7%, soft ones worst, but no intensity was compared with a measurement."}, "notes": ["By symmetry, the optical modes are 57Ag, seen in Raman spectra alone; and 54Au, seen in infrared spectra alone.", "Only a few kinds of bond are examined in naming a mode's motion, so it may also stretch others.", "The lines are at their harmonic, transverse frequencies. Stability away from Γ wasn't calculated. Intensities are areas, averaged over directions and for a mole of the formula as it's written. A relative one has the largest as 100, and is null where symmetry forbids the line. Only the main shares of the kinetic energy are given.", "Harmonic stretches of bonds to H lie several per cent above the real ones.", "The remaining notes are on the crystal's structure and ground state.", "The gap in r²SCAN+rVV10 is typically 20 to 30% too narrow, by our tests."], "caution": "Some of these results are doubtful; see the notes after them.", "values": {"infrared_active_lines": 54, "strongest_line_cm-1": 3359, "its_intensity_km_per_mol": 1656, "total_intensity_km_per_mol": 11204, "highest_polar_longitudinal_frequency_cm-1": 3535, "lines": [{"frequency_cm-1": 58, "symmetry": "Ag", "relative_intensity": null, "raman_active": true, "kinetic_energy": "O 43%, La 41%"}, {"frequency_cm-1": 64, "symmetry": "Ag", "relative_intensity": null, "raman_active": true, "kinetic_energy": "O 44%, P 30%, La 22%"}, {"frequency_cm-1": 74, "symmetry": "Ag", "relative_intensity": null, "raman_active": true, "kinetic_energy": "P 46%, O 43%", "motion": "shifts H₂PO₂ groups"}, {"frequency_cm-1": 75, "symmetry": "Au", "relative_intensity": 0, "raman_active": false, "kinetic_energy": "O 65%, P 22%", "motion": "turns H₂PO₂ groups"}, {"frequency_cm-1": 83, "symmetry": "Au", "relative_intensity": 0, "raman_active": false, "kinetic_energy": "O 48%, P 39%", "motion": "shifts H₂PO₂ groups"}, {"frequency_cm-1": 90, "symmetry": "Ag", "relative_intensity": null, "raman_active": true, "kinetic_energy": "O 63%, P 20%"}, {"frequency_cm-1": 93, "symmetry": "Ag", "relative_intensity": null, "raman_active": true, "kinetic_energy": "La 34%, P 34%, O 28%"}, {"frequency_cm-1": 96, "symmetry": "Au", "relative_intensity": 2, "raman_active": false, "kinetic_energy": "O 48%, P 42%", "motion": "shifts H₂PO₂ groups"}, {"frequency_cm-1": 99, "symmetry": "Ag", "relative_intensity": null, "raman_active": true, "kinetic_energy": "O 38%, P 33%, La 22%"}, {"frequency_cm-1": 106, "symmetry": "Ag", "relative_intensity": null, "raman_active": true, "kinetic_energy": "O 52%, P 35%"}, {"frequency_cm-1": 108, "symmetry": "Au", "relative_intensity": 1, "raman_active": false, "kinetic_energy": "O 50%, P 29%"}, {"frequency_cm-1": 109, "symmetry": "Au", "relative_intensity": 0, "raman_active": false, "kinetic_energy": "P 40%, O 29%, La 20%"}, {"frequency_cm-1": 111, "symmetry": "Ag", "relative_intensity": null, "raman_active": true, "kinetic_energy": "O 59%, P 23%"}, {"frequency_cm-1": 119, "symmetry": "Au", "relative_intensity": 0, "raman_active": false, "kinetic_energy": "P 51%, O 36%", "motion": "shifts H₂PO₂ groups"}, {"frequency_cm-1": 125, "symmetry": "Au", "relative_intensity": 0, "raman_active": false, "kinetic_energy": "O 77%", "motion": "turns H₂PO₂ groups"}, {"frequency_cm-1": 126, "symmetry": "Ag", "relative_intensity": null, "raman_active": true, "kinetic_energy": "O 53%, P 30%"}, {"frequency_cm-1": 130, "symmetry": "Ag", "relative_intensity": null, "raman_active": true, "kinetic_energy": "O 51%, P 35%"}, {"frequency_cm-1": 146, "symmetry": "Ag", "relative_intensity": null, "raman_active": true, "kinetic_energy": "O 52%, La 23%, P 19%"}, {"frequency_cm-1": 151, "symmetry": "Au", "relative_intensity": 4, "raman_active": false, "kinetic_energy": "O 61%, P 18%"}, {"frequency_cm-1": 156, "symmetry": "Ag", "relative_intensity": null, "raman_active": true, "kinetic_energy": "O 38%, La 29%, P 24%"}, {"frequency_cm-1": 161, "symmetry": "Au", "relative_intensity": 1, "raman_active": false, "kinetic_energy": "O 73%, P 17%"}, {"frequency_cm-1": 164, "symmetry": "Ag", "relative_intensity": null, "raman_active": true, "kinetic_energy": "O 75%"}, {"frequency_cm-1": 168, "symmetry": "Au", "relative_intensity": 2, "raman_active": false, "kinetic_energy": "O 63%, P 18%", "motion": "turns H₂PO₂ groups"}, {"frequency_cm-1": 171, "symmetry": "Ag", "relative_intensity": null, "raman_active": true, "kinetic_energy": "O 54%, P 35%", "motion": "shifts H₂PO₂ groups"}, {"frequency_cm-1": 179, "symmetry": "Au", "relative_intensity": 2, "raman_active": false, "kinetic_energy": "O 55%, P 28%"}, {"frequency_cm-1": 183, "symmetry": "Ag", "relative_intensity": null, "raman_active": true, "kinetic_energy": "O 56%, P 27%", "motion": "turns H₂PO₂ groups"}, {"frequency_cm-1": 185, "symmetry": "Au", "relative_intensity": 8, "raman_active": false, "kinetic_energy": "O 73%", "motion": "turns H₂PO₂ groups"}, {"frequency_cm-1": 189, "symmetry": "Au", "relative_intensity": 2, "raman_active": false, "kinetic_energy": "O 58%, P 30%", "motion": "shifts H₂PO₂ groups"}, {"frequency_cm-1": 195, "symmetry": "Ag", "relative_intensity": null, "raman_active": true, "kinetic_energy": "O 64%, P 20%", "motion": "turns H₂PO₂ groups"}, {"frequency_cm-1": 200, "symmetry": "Au", "relative_intensity": 4, "raman_active": false, "kinetic_energy": "O 45%, P 35%"}, {"frequency_cm-1": 207, "symmetry": "Ag", "relative_intensity": null, "raman_active": true, "kinetic_energy": "O 67%"}, {"frequency_cm-1": 212, "symmetry": "Au", "relative_intensity": 10, "raman_active": false, "kinetic_energy": "O 55%, La 28%", "motion": "stretches La–O"}, {"frequency_cm-1": 218, "symmetry": "Ag", "relative_intensity": null, "raman_active": true, "kinetic_energy": "O 45%, P 33%", "motion": "shifts H₂PO₂ groups"}, {"frequency_cm-1": 225, "symmetry": "Au", "relative_intensity": 7, "raman_active": false, "kinetic_energy": "O 69%"}, {"frequency_cm-1": 235, "symmetry": "Ag", "relative_intensity": null, "raman_active": true, "kinetic_energy": "O 64%"}, {"frequency_cm-1": 240, "symmetry": "Au", "relative_intensity": 3, "raman_active": false, "kinetic_energy": "O 68%, P 16%"}, {"frequency_cm-1": 242, "symmetry": "Ag", "relative_intensity": null, "raman_active": true, "kinetic_energy": "O 75%, H 17%", "motion": "turns H₂PO₂ groups"}, {"frequency_cm-1": 245, "symmetry": "Ag", "relative_intensity": null, "raman_active": true, "kinetic_energy": "O 68%", "motion": "turns H₂PO₂ groups"}, {"frequency_cm-1": 252, "symmetry": "Au", "relative_intensity": 5, "raman_active": false, "kinetic_energy": "O 65%", "motion": "turns H₂PO₂ groups"}, {"frequency_cm-1": 259, "symmetry": "Ag", "relative_intensity": null, "raman_active": true, "kinetic_energy": "O 74%", "motion": "turns H₂PO₂ groups"}, {"frequency_cm-1": 274, "symmetry": "Au", "relative_intensity": 10, "raman_active": false, "kinetic_energy": "O 76%", "motion": "turns H₂PO₂ groups"}, {"frequency_cm-1": 289, "symmetry": "Ag", "relative_intensity": null, "raman_active": true, "kinetic_energy": "O 84%"}, {"frequency_cm-1": 303, "symmetry": "Au", "relative_intensity": 3, "raman_active": false, "kinetic_energy": "O 82%", "motion": "turns H₂PO₂ groups"}, {"frequency_cm-1": 346, "symmetry": "Au", "relative_intensity": 3, "raman_active": false, "kinetic_energy": "O 82%", "motion": "shifts H₂O groups"}, {"frequency_cm-1": 359, "symmetry": "Ag", "relative_intensity": null, "raman_active": true, "kinetic_energy": "O 83%", "motion": "shifts H₂O groups"}, {"frequency_cm-1": 447, "symmetry": "Au", "relative_intensity": 3, "raman_active": false, "kinetic_energy": "O 70%, P 25%", "motion": "bends H₂PO₂ groups"}, {"frequency_cm-1": 451, "symmetry": "Ag", "relative_intensity": null, "raman_active": true, "kinetic_energy": "O 72%, P 24%", "motion": "bends H₂PO₂ groups"}, {"frequency_cm-1": 463, "symmetry": "Au", "relative_intensity": 4, "raman_active": false, "kinetic_energy": "O 71%, P 26%", "motion": "bends H₂PO₂ groups"}, {"frequency_cm-1": 472, "symmetry": "Ag", "relative_intensity": null, "raman_active": true, "kinetic_energy": "O 69%, P 27%", "motion": "bends H₂PO₂ groups"}, {"frequency_cm-1": 500, "symmetry": "Ag", "relative_intensity": null, "raman_active": true, "kinetic_energy": "O 75%, P 21%", "motion": "bends H₂PO₂ groups"}, {"frequency_cm-1": 502, "symmetry": "Au", "relative_intensity": 11, "raman_active": false, "kinetic_energy": "O 76%, P 22%", "motion": "bends H₂PO₂ groups"}, {"frequency_cm-1": 600, "symmetry": "Au", "relative_intensity": 21, "raman_active": false, "kinetic_energy": "H 91%", "motion": "turns H₂O groups"}, {"frequency_cm-1": 623, "symmetry": "Ag", "relative_intensity": null, "raman_active": true, "kinetic_energy": "H 91%", "motion": "turns H₂O groups"}, {"frequency_cm-1": 645, "symmetry": "Au", "relative_intensity": 14, "raman_active": false, "kinetic_energy": "H 93%", "motion": "turns H₂O groups"}, {"frequency_cm-1": 707, "symmetry": "Ag", "relative_intensity": null, "raman_active": true, "kinetic_energy": "H 94%", "motion": "turns H₂O groups"}, {"frequency_cm-1": 743, "symmetry": "Au", "relative_intensity": 12, "raman_active": false, "kinetic_energy": "H 95%", "motion": "turns H₂O groups"}, {"frequency_cm-1": 767, "symmetry": "Ag", "relative_intensity": null, "raman_active": true, "kinetic_energy": "H 97%", "motion": "turns H₂O groups"}, {"frequency_cm-1": 797, "symmetry": "Au", "relative_intensity": 14, "raman_active": false, "kinetic_energy": "H 68%, P 20%", "motion": "bends H₂PO₂ groups"}, {"frequency_cm-1": 800, "symmetry": "Ag", "relative_intensity": null, "raman_active": true, "kinetic_energy": "H 69%, P 19%", "motion": "bends H₂PO₂ groups"}, {"frequency_cm-1": 809, "symmetry": "Au", "relative_intensity": 5, "raman_active": false, "kinetic_energy": "H 66%, P 21%", "motion": "bends H₂PO₂ groups"}, {"frequency_cm-1": 813, "symmetry": "Ag", "relative_intensity": null, "raman_active": true, "kinetic_energy": "H 65%, P 21%", "motion": "bends H₂PO₂ groups"}, {"frequency_cm-1": 824, "symmetry": "Au", "relative_intensity": 7, "raman_active": false, "kinetic_energy": "H 69%, P 18%", "motion": "bends H₂PO₂ groups"}, {"frequency_cm-1": 833, "symmetry": "Ag", "relative_intensity": null, "raman_active": true, "kinetic_energy": "H 68%, P 19%", "motion": "bends H₂PO₂ groups"}, {"frequency_cm-1": 897, "symmetry": "Au", "relative_intensity": 0, "raman_active": false, "kinetic_energy": "H 96%", "motion": "bends H₂PO₂ groups"}, {"frequency_cm-1": 897, "symmetry": "Ag", "relative_intensity": null, "raman_active": true, "kinetic_energy": "H 96%", "motion": "bends H₂PO₂ groups"}, {"frequency_cm-1": 912, "symmetry": "Au", "relative_intensity": 0, "raman_active": false, "kinetic_energy": "H 95%", "motion": "bends H₂PO₂ groups"}, {"frequency_cm-1": 913, "symmetry": "Ag", "relative_intensity": null, "raman_active": true, "kinetic_energy": "H 95%", "motion": "bends H₂PO₂ groups"}, {"frequency_cm-1": 920, "symmetry": "Au", "relative_intensity": 0, "raman_active": false, "kinetic_energy": "H 95%", "motion": "bends H₂PO₂ groups"}, {"frequency_cm-1": 920, "symmetry": "Ag", "relative_intensity": null, "raman_active": true, "kinetic_energy": "H 95%", "motion": "bends H₂PO₂ groups"}, {"frequency_cm-1": 1042, "symmetry": "Ag", "relative_intensity": null, "raman_active": true, "kinetic_energy": "O 77%, P 21%", "motion": "stretches P–O symmetrically"}, {"frequency_cm-1": 1044, "symmetry": "Au", "relative_intensity": 33, "raman_active": false, "kinetic_energy": "O 75%, P 20%", "motion": "stretches P–O symmetrically"}, {"frequency_cm-1": 1048, "symmetry": "Au", "relative_intensity": 13, "raman_active": false, "kinetic_energy": "O 76%, P 23%", "motion": "stretches P–O symmetrically"}, {"frequency_cm-1": 1055, "symmetry": "Au", "relative_intensity": 26, "raman_active": false, "kinetic_energy": "H 51%, O 34%, P 15%", "motion": "bends H₂PO₂ groups"}, {"frequency_cm-1": 1056, "symmetry": "Ag", "relative_intensity": null, "raman_active": true, "kinetic_energy": "O 52%, H 30%, P 18%", "motion": "stretches P–O symmetrically"}, {"frequency_cm-1": 1060, "symmetry": "Ag", "relative_intensity": null, "raman_active": true, "kinetic_energy": "H 56%, O 34%", "motion": "bends H₂PO₂ groups"}, {"frequency_cm-1": 1063, "symmetry": "Au", "relative_intensity": 8, "raman_active": false, "kinetic_energy": "O 47%, H 42%"}, {"frequency_cm-1": 1067, "symmetry": "Ag", "relative_intensity": null, "raman_active": true, "kinetic_energy": "H 90%", "motion": "bends H₂PO₂ groups"}, {"frequency_cm-1": 1071, "symmetry": "Au", "relative_intensity": 3, "raman_active": false, "kinetic_energy": "H 87%", "motion": "bends H₂PO₂ groups"}, {"frequency_cm-1": 1075, "symmetry": "Au", "relative_intensity": 4, "raman_active": false, "kinetic_energy": "H 91%", "motion": "bends H₂PO₂ groups"}, {"frequency_cm-1": 1075, "symmetry": "Ag", "relative_intensity": null, "raman_active": true, "kinetic_energy": "H 89%", "motion": "bends H₂PO₂ groups"}, {"frequency_cm-1": 1086, "symmetry": "Ag", "relative_intensity": null, "raman_active": true, "kinetic_energy": "O 70%, P 16%", "motion": "stretches P–O symmetrically"}, {"frequency_cm-1": 1137, "symmetry": "Au", "relative_intensity": 38, "raman_active": false, "kinetic_energy": "O 54%, P 34%", "motion": "stretches P–O antisymmetrically"}, {"frequency_cm-1": 1142, "symmetry": "Ag", "relative_intensity": null, "raman_active": true, "kinetic_energy": "H 66%, O 18%, P 15%", "motion": "bends H₂PO₂ groups"}, {"frequency_cm-1": 1144, "symmetry": "Au", "relative_intensity": 5, "raman_active": false, "kinetic_energy": "H 95%", "motion": "bends H₂PO₂ groups"}, {"frequency_cm-1": 1146, "symmetry": "Ag", "relative_intensity": null, "raman_active": true, "kinetic_energy": "H 45%, O 33%, P 22%"}, {"frequency_cm-1": 1151, "symmetry": "Au", "relative_intensity": 3, "raman_active": false, "kinetic_energy": "H 86%", "motion": "bends H₂PO₂ groups"}, {"frequency_cm-1": 1151, "symmetry": "Ag", "relative_intensity": null, "raman_active": true, "kinetic_energy": "H 72%", "motion": "bends H₂PO₂ groups"}, {"frequency_cm-1": 1153, "symmetry": "Ag", "relative_intensity": null, "raman_active": true, "kinetic_energy": "O 52%, P 38%", "motion": "stretches P–O antisymmetrically"}, {"frequency_cm-1": 1156, "symmetry": "Au", "relative_intensity": 46, "raman_active": false, "kinetic_energy": "H 51%, O 26%, P 22%"}, {"frequency_cm-1": 1160, "symmetry": "Au", "relative_intensity": 30, "raman_active": false, "kinetic_energy": "H 44%, O 32%, P 24%"}, {"frequency_cm-1": 1163, "symmetry": "Ag", "relative_intensity": null, "raman_active": true, "kinetic_energy": "H 57%, O 23%, P 20%", "motion": "bends H₂PO₂ groups"}, {"frequency_cm-1": 1170, "symmetry": "Ag", "relative_intensity": null, "raman_active": true, "kinetic_energy": "O 36%, H 34%, P 30%", "motion": "stretches P–O antisymmetrically"}, {"frequency_cm-1": 1197, "symmetry": "Au", "relative_intensity": 49, "raman_active": false, "kinetic_energy": "O 56%, P 42%", "motion": "stretches P–O antisymmetrically"}, {"frequency_cm-1": 1645, "symmetry": "Au", "relative_intensity": 5, "raman_active": false, "kinetic_energy": "H 93%", "motion": "bends H₂O groups"}, {"frequency_cm-1": 1648, "symmetry": "Ag", "relative_intensity": null, "raman_active": true, "kinetic_energy": "H 94%", "motion": "bends H₂O groups"}, {"frequency_cm-1": 2348, "symmetry": "Ag", "relative_intensity": null, "raman_active": true, "kinetic_energy": "H 97%", "motion": "stretches P–H"}, {"frequency_cm-1": 2349, "symmetry": "Au", "relative_intensity": 16, "raman_active": false, "kinetic_energy": "H 97%", "motion": "stretches P–H"}, {"frequency_cm-1": 2384, "symmetry": "Au", "relative_intensity": 17, "raman_active": false, "kinetic_energy": "H 97%", "motion": "stretches P–H"}, {"frequency_cm-1": 2388, "symmetry": "Ag", "relative_intensity": null, "raman_active": true, "kinetic_energy": "H 97%", "motion": "stretches P–H"}, {"frequency_cm-1": 2390, "symmetry": "Au", "relative_intensity": 9, "raman_active": false, "kinetic_energy": "H 97%", "motion": "stretches P–H"}, {"frequency_cm-1": 2394, "symmetry": "Ag", "relative_intensity": null, "raman_active": true, "kinetic_energy": "H 97%", "motion": "stretches P–H"}, {"frequency_cm-1": 2406, "symmetry": "Au", "relative_intensity": 11, "raman_active": false, "kinetic_energy": "H 97%", "motion": "stretches P–H"}, {"frequency_cm-1": 2407, "symmetry": "Ag", "relative_intensity": null, "raman_active": true, "kinetic_energy": "H 97%", "motion": "stretches P–H"}, {"frequency_cm-1": 2431, "symmetry": "Au", "relative_intensity": 7, "raman_active": false, "kinetic_energy": "H 96%", "motion": "stretches P–H antisymmetrically"}, {"frequency_cm-1": 2433, "symmetry": "Ag", "relative_intensity": null, "raman_active": true, "kinetic_energy": "H 97%", "motion": "stretches P–H"}, {"frequency_cm-1": 2436, "symmetry": "Au", "relative_intensity": 8, "raman_active": false, "kinetic_energy": "H 98%", "motion": "stretches P–H symmetrically"}, {"frequency_cm-1": 2441, "symmetry": "Ag", "relative_intensity": null, "raman_active": true, "kinetic_energy": "H 97%", "motion": "stretches P–H"}, {"frequency_cm-1": 3357, "symmetry": "Ag", "relative_intensity": null, "raman_active": true, "kinetic_energy": "H 94%", "motion": "stretches O–H"}, {"frequency_cm-1": 3359, "symmetry": "Au", "relative_intensity": 100, "raman_active": false, "kinetic_energy": "H 95%", "motion": "stretches O–H"}, {"frequency_cm-1": 3502, "symmetry": "Ag", "relative_intensity": null, "raman_active": true, "kinetic_energy": "H 94%", "motion": "stretches O–H"}, {"frequency_cm-1": 3518, "symmetry": "Au", "relative_intensity": 81, "raman_active": false, "kinetic_energy": "H 94%", "motion": "stretches O–H"}]}, "structure": {"cell": {"a": 7.145, "b": 7.957, "c": 8.731, "alpha": 109.88, "beta": 98.14, "gamma": 105.62}, "sites": [["La", "2i", 0.1554, 0.3156, 0.3743], ["H", "2i", 0.0575, 0.354, 0.8759], ["H", "2i", 0.1758, 0.9964, 0.5497], ["H", "2i", 0.1905, 0.792, 0.4672], ["H", "2i", 0.2276, 0.1691, 0.9146], ["H", "2i", 0.3537, 0.6525, 0.9204], ["H", "2i", 0.3702, 0.8848, 0.8314], ["H", "2i", 0.4486, 0.5672, 0.1255], ["H", "2i", 0.4529, 0.8622, 0.2522], ["P", "2i", 0.0345, 0.187, 0.9064], ["P", "2i", 0.3509, 0.6914, 0.7744], ["P", "2i", 0.4668, 0.7039, 0.2859], ["O", "2i", -0.0075, 0.221, 0.0774], ["O", "2i", 0.1353, 0.8692, 0.5502], ["O", "2i", 0.1167, 0.9783, 0.2432], ["O", "2i", 0.1485, 0.5703, 0.6482], ["O", "2i", 0.2865, 0.6322, 0.3477], ["O", "2i", 0.3252, 0.2419, 0.6037], ["O", "2i", 0.4712, 0.3391, 0.291]], "relaxed_in": "r²SCAN+rVV10", "starting_structure": "a calculated one from the Materials Project"}, "ground_state": {"method": "r²SCAN+rVV10", "program": "dft", "energy_above_hull_meV_per_atom": 54, "magnetic_order": "none"}, "notes_on_the_results": {"notes": ["The second strongest line, at 3518 cm⁻¹, is 81% as strong as the strongest, so a small error could make them change places.", "The Born charges, as means over directions and each element's atoms, are 4.23 for La, −0.04 for H, 2.48 for P and −1.62 for O. A line's dipole needn't follow from the mean Born charges, since their principal values run from −0.47 to 1.34 for H, from 1.65 to 3.41 for P and from −2.99 to −0.86 for O."]}, "run_times": {"this_property": ["r²SCAN+rVV10 finite-difference Γ-point phonons with their ground state (38 atoms, 36 k-points): 25 min on 16 vCPUs (Intel Xeon).", "r²SCAN DFPT permittivity and Born charges with their ground state (38 atoms, 36 k-points, further k-points of its own for the field's response): 29 s on 16 vCPUs (Intel Xeon).", "Together these used 6.8 vCPU-hours."]}}